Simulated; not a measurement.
{"series": "Loss of NMe2 from Si(NMe2)ₙCl₄₋ₙ as a radical, in the gas", "what_changes": "the number of NMe2 ligands, n", "about": "These values are gathered from the members' own records, and the series may have further members that aren't given here. A pair of members is compared in the methods that have both. The methods disagree on it if two put it in opposite orders, each by more than any stated margin, and it's otherwise too close to tell if one is within that margin. Signs are counted likewise. A percentage is null where the mean size is within the margin. Agreement between methods doesn't show that they're right.", "quantities": [{"quantity": "the reaction's enthalpy at 298 K, in kJ/mol", "methods_and_checks": ["Single points, in Gaussian bases, on PBE0-D3(BJ) structures, with shared vibrational and spin–orbit terms. CCSD(T) is in a triple-zeta basis, with MP2's correction to quadruple zeta. A member may never have been made. The check that follows covers only the members that are marked as within it. On 36 measured main-group bond enthalpies (nearly all to H, halogens or alkyls, and none of them to Ga or In), ωB97M-V is off by a mean of 10 kJ/mol (3.1%), and passes the marks that were set beforehand."], "members": [{"member": "SiCl3(NMe2)", "ωB97M-V": 411.3, "PBE0-D3(BJ)": 384.5, "r²SCAN-D4": 367.9, "ωB97M(2)": 416.3, "CCSD(T)": 412.4}, {"member": "SiCl2(NMe2)2", "ωB97M-V": 414.8, "PBE0-D3(BJ)": 386.7, "r²SCAN-D4": 369.7, "ωB97M(2)": 418.4, "CCSD(T)": 414.9}, {"member": "SiCl(NMe2)3", "ωB97M-V": 418.4, "PBE0-D3(BJ)": 387.7, "r²SCAN-D4": 370.6, "ωB97M(2)": 417.9, "CCSD(T)": 414.1}, {"member": "Si(NMe2)4", "ωB97M-V": 422.7, "PBE0-D3(BJ)": 390.5, "r²SCAN-D4": 373.0, "ωB97M(2)": 420.9, "CCSD(T)": 417.8}], "agreement": {"margin": 4.0, "all methods": {"on_each_member's_sign": {"agree": 4, "disagree": 0}, "on_each_pair's_order": {"agree": 1, "disagree": 0, "too_close_to_tell": 5}}, "PBE0-D3(BJ) against ωB97M-V": {"on_each_member's_sign": {"agree": 4, "disagree": 0}, "on_each_pair's_order": {"agree": 1, "disagree": 0, "too_close_to_tell": 5}, "mean_difference": -29.5, "mean_absolute_difference_as_percent_of_the_mean_size": 7.1, "mean_absolute_difference_in_changes_between_members_as_percent_of_their_mean_size": 49.7}, "r²SCAN-D4 against ωB97M-V": {"on_each_member's_sign": {"agree": 4, "disagree": 0}, "on_each_pair's_order": {"agree": 1, "disagree": 0, "too_close_to_tell": 5}, "mean_difference": -46.5, "mean_absolute_difference_as_percent_of_the_mean_size": 11.2, "mean_absolute_difference_in_changes_between_members_as_percent_of_their_mean_size": 57.1}, "ωB97M(2) against ωB97M-V": {"on_each_member's_sign": {"agree": 4, "disagree": 0}, "on_each_pair's_order": {"agree": 1, "disagree": 0, "too_close_to_tell": 5}, "mean_difference": 1.57, "mean_absolute_difference_as_percent_of_the_mean_size": 0.7, "mean_absolute_difference_in_changes_between_members_as_percent_of_their_mean_size": 64.8}, "CCSD(T) against ωB97M-V": {"on_each_member's_sign": {"agree": 4, "disagree": 0}, "on_each_pair's_order": {"agree": 1, "disagree": 0, "too_close_to_tell": 5}, "mean_difference": -2.0, "mean_absolute_difference_as_percent_of_the_mean_size": 0.6, "mean_absolute_difference_in_changes_between_members_as_percent_of_their_mean_size": 59.3}}}, {"quantity": "the length of the bond that breaks, in Å", "methods_and_checks": ["Relaxed in PBE0-D3(BJ), in the DFT code. On 33 measured gas-phase bond lengths, PBE0-D3(BJ) is off by a mean of 0.009 Å (0.5%), and passes the marks that were set beforehand."], "members": [{"member": "SiCl3(NMe2)", "PBE0-D3(BJ)": 1.685}, {"member": "SiCl2(NMe2)2", "PBE0-D3(BJ)": 1.693}, {"member": "SiCl(NMe2)3", "PBE0-D3(BJ)": 1.703}, {"member": "Si(NMe2)4", "PBE0-D3(BJ)": 1.72}]}]}